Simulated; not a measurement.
{"material": "amorphous Ca₂Y₂O₅ on 4H-SiC", "family": "amorphous insulators on GaN and silicon carbide", "design": {"channel": "4H-SiC", "host": "Y", "guest": "Ca", "share": 0.5, "nitrogen": 0}, "what": "one cell of amorphous Ca₂Y₂O₅", "formula": "Ca24Y24O60", "method": "Quenched from the melt with the learned potential PET-MAD, which also gave the vibrations, and relaxed with its cell in r²SCAN (our DFT code). The gap with vibrations is from one snapshot, so its difference from the gap at rest is noisy. A gap is at Γ. It passes over one filled level for every 20 anions, and up to as many empty ones that are spread over fewer than ten atoms. The optical permittivity is from r²SCAN in VASP.", "check_against_measurements": {"summary": "Barriers for holes were compared with 18 photoemission values from three groups, mostly of simple oxides on GaN. A change of insulator within one group's values was 0.63 eV off, against 1.03 eV for predicting no change, but among the metal oxides alone it was hardly better than predicting no change. Barriers for electrons failed the same check (1.6 eV off, no better than no change), and oxynitrides, the interface's own dipole and the other properties are unchecked.", "properties": {"barrier for holes": {"bar": "missed, with an error in a change of 0.63 eV, where 0.5 was allowed and predicting no change gives 1.03", "least_change_taken_as_resolved": "0.65 eV"}}, "failed": {"barrier for electrons": "an error in a change of 1.63 eV, against a bar of 0.50 and 1.60 for predicting no change"}}, "known_limit": "Against 12 measured cases on GaN and SiC, ten of this method's conduction edges were within about 0.8 eV, as often high as low. MgO's was about 3 eV too low, and that of an oxide of Al and Ti 1.5 eV too high. So a change in the barrier for electrons between insulators was no better than predicting none.", "caveats": ["By our own rule, a cell is partly crystallised if its cations' strongest Bragg peak is over half a perfect crystal's. Glassy ones have 0.15 to 0.4 of it, and some lie between.", "The hybrid's gaps of these glasses can miss those of real films by about 2 eV either way. Silica's is 9.9 eV against a measured 8.9 (Afanas'ev and Stesmans, 2000), and MgO's barriers on GaN are 2.3 eV for holes and 0.1 for electrons, against a measured 1.2 and 2.8 (Supardan and colleagues, 2019)."], "quench_ps": 13.8, "partly_crystallised": false, "density_g_cm3": 3.956, "optical_permittivity_zz": 3.505, "gap_ev": {"r2scan": 3.797, "hse06": 4.728, "dielectric_dependent_pbe0": 5.767, "dielectric_dependent_pbe0_with_vibrations": 5.461}, "cations": {"Ca": {"anions_around": 5.167, "median_bond_angstrom": 2.348}, "Y": {"anions_around": 5.792, "median_bond_angstrom": 2.25}}, "largest_force_left_ev_angstrom": 0.061, "structure_from_learned_potential": {"lattice_angstrom": [[11.941, 0.0, 0.0], [0.0, 11.941, 0.0], [0.0, 0.0, 11.941]], "sites_fractional": [["O", 0.072, 0.3576, 0.6472], ["O", 0.8439, 0.9479, 0.2455], ["Ca", 0.7516, 0.5464, 0.4731], ["O", 0.4099, 0.1697, 0.8362], ["O", 0.197, 0.0948, 0.9305], ["Y", 0.627, 0.7985, 0.8127], ["O", 0.7011, 0.3871, 0.3712], ["Y", 0.2964, 0.2491, 0.977], ["O", 0.2654, 0.3033, 0.1516], ["Ca", 0.7337, 0.2868, 0.5656], ["O", 0.603, 0.1545, 0.5143], ["Y", 0.5577, 0.5105, 0.974], ["O", 0.6122, 0.9332, 0.1083], ["Y", 0.7708, 0.3376, 0.0745], ["O", 0.4302, 0.374, 0.9446], ["Y", 0.7612, 0.0471, 0.0922], ["O", 0.8563, 0.5599, 0.6229], ["Y", 0.9353, 0.6925, 0.7093], ["Y", 0.2317, 0.6781, 0.1401], ["O", 0.7767, 0.7223, 0.3887], ["O", 0.8986, 0.9757, 0.992], ["O", 0.5496, 0.7326, 0.6623], ["Y", 0.4964, 0.3171, 0.7678], ["Ca", 0.1189, 0.9123, 0.6109], ["Y", 0.1938, 0.8731, 0.3362], ["Ca", 0.2382, 0.3173, 0.5688], ["O", 0.0051, 0.8575, 0.7472], ["Y", 0.4853, 0.7711, 0.0452], ["Y", 0.4907, 0.2843, 0.4369], ["O", 0.8488, 0.33, 0.7143], ["Ca", 0.3072, 0.5139, 0.868], ["Ca", 0.8149, 0.6352, 0.9713], ["Y", 0.0238, 0.499, 0.5424], ["Ca", 0.257, 0.4474, 0.298], ["Ca", 0.4731, 0.286, 0.1563], ["O", 0.0515, 0.9547, 0.4347], ["O", 0.3232, 0.6313, 0.6849], ["O", 0.8974, 0.4278, 0.1654], ["O", 0.8044, 0.7522, 0.823], ["Ca", 0.6478, 0.7973, 0.5094], ["O", 0.5391, 0.1652, 0.2871], ["O", 0.6416, 0.2157, 0.7345], ["Y", 0.7909, 0.217, 0.8389], ["Ca", 0.13, 0.7649, 0.8589], ["O", 0.0504, 0.6948, 0.5542], ["O", 0.1024, 0.9994, 0.1976], ["O", 0.0533, 0.7637, 0.271], ["Ca", 0.2329, 0.6559, 0.5087], ["Ca", 0.7343, 0.4831, 0.7434], ["O", 0.3221, 0.2241, 0.4287], ["Ca", 0.3375, 0.0463, 0.5029], ["O", 0.2366, 0.8837, 0.7683], ["O", 0.6087, 0.4186, 0.1264], ["Ca", 0.0755, 0.367, 0.1023], ["O", 0.9218, 0.1049, 0.7765], ["O", 0.0473, 0.2409, 0.2811], ["O", 0.3985, 0.1018, 0.0846], ["O", 0.191, 0.4769, 0.4704], ["Y", 0.587, 0.5107, 0.2846], ["Ca", 0.2472, 0.9675, 0.0644], ["O", 0.1342, 0.5309, 0.1716], ["Y", 0.2836, 0.0579, 0.771], ["O", 0.6835, 0.1839, 0.9973], ["O", 0.4352, 0.9912, 0.6579], ["Y", 0.9827, 0.8593, 0.1281], ["O", 0.2769, 0.6853, 0.3206], ["Ca", 0.4494, 0.7507, 0.3357], ["Ca", 0.6971, 0.0939, 0.3656], ["O", 0.8711, 0.1825, 0.4554], ["Y", 0.3797, 0.8104, 0.6903], ["Y", 0.6082, 0.047, 0.6642], ["O", 0.5448, 0.6225, 0.4438], ["O", 0.7354, 0.9146, 0.6318], ["Ca", 0.5288, 0.054, 0.9437], ["O", 0.1371, 0.8041, 0.0376], ["Ca", 0.9635, 0.5902, 0.2375], ["Ca", 0.9908, 0.1915, 0.6222], ["O", 0.2802, 0.8474, 0.5164], ["Ca", 0.2258, 0.1678, 0.2718], ["O", 0.81, 0.1809, 0.2127], ["Ca", 0.0171, 0.1162, 0.9429], ["O", 0.1762, 0.3758, 0.9186], ["O", 0.3598, 0.8414, 0.1625], ["O", 0.1858, 0.1061, 0.6267], ["O", 0.4649, 0.8614, 0.8828], ["Y", 0.9695, 0.0776, 0.3158], ["O", 0.3688, 0.6249, 0.0139], ["O", 0.854, 0.7228, 0.1305], ["Y", 0.4726, 0.0052, 0.2281], ["O", 0.3168, 0.0055, 0.3235], ["O", 0.7382, 0.4567, 0.9324], ["O", 0.5862, 0.8994, 0.3528], ["O", 0.6246, 0.6831, 0.9575], ["Y", 0.7124, 0.8, 0.2338], ["O", 0.4445, 0.4105, 0.3078], ["O", 0.531, 0.5019, 0.7911], ["Ca", 0.0128, 0.405, 0.8227], ["O", 0.9243, 0.2783, 0.9644], ["O", 0.6744, 0.9871, 0.8387], ["Ca", 0.9449, 0.7951, 0.4231], ["O", 0.5686, 0.6823, 0.2002], ["O", 0.6367, 0.4426, 0.5927], ["O", 0.4143, 0.3649, 0.6127], ["Y", 0.8801, 0.3285, 0.3229], ["O", 0.9242, 0.4893, 0.3978], ["Y", 0.4893, 0.5505, 0.6145], ["Y", 0.8513, 0.9382, 0.799], ["O", 0.0183, 0.602, 0.8379]]}, "structure_after_r2scan": {"lattice_angstrom": [[11.736, 0.377, 0.429], [0.377, 11.976, 0.13], [0.429, 0.13, 12.142]], "sites_fractional": [["O", 0.0736, 0.3678, 0.6679], ["O", 0.8407, 0.9478, 0.2585], ["Ca", 0.7367, 0.5418, 0.4731], ["O", 0.4164, 0.1638, 0.8264], ["O", 0.1982, 0.0996, 0.9338], ["Y", 0.6083, 0.7939, 0.8199], ["O", 0.6869, 0.3852, 0.3766], ["Y", 0.3068, 0.2401, 0.9843], ["O", 0.2769, 0.307, 0.1548], ["Ca", 0.7323, 0.2715, 0.558], ["O", 0.5688, 0.1609, 0.5124], ["Y", 0.561, 0.4969, 0.9723], ["O", 0.6182, 0.9156, 0.1065], ["Y", 0.7916, 0.334, 0.0674], ["O", 0.4445, 0.3572, 0.9489], ["Y", 0.7469, 0.06, 0.122], ["O", 0.8277, 0.5876, 0.6225], ["Y", 0.925, 0.7035, 0.707], ["Y", 0.2272, 0.6748, 0.1553], ["O", 0.7864, 0.7091, 0.3768], ["O", 0.8971, 0.9727, 0.0063], ["O", 0.544, 0.7342, 0.6667], ["Y", 0.4981, 0.3165, 0.7641], ["Ca", 0.1132, 0.9331, 0.605], ["Y", 0.1996, 0.8888, 0.3277], ["Ca", 0.2358, 0.3257, 0.574], ["O", 0.9961, 0.8622, 0.7416], ["Y", 0.4907, 0.7594, 0.0635], ["Y", 0.4968, 0.3241, 0.459], ["O", 0.8481, 0.3306, 0.6789], ["Ca", 0.3177, 0.5124, 0.8941], ["Ca", 0.8246, 0.643, 0.9694], ["Y", 0.0005, 0.4936, 0.5499], ["Ca", 0.2617, 0.4509, 0.3052], ["Ca", 0.4882, 0.2779, 0.1614], ["O", 0.0498, 0.9598, 0.4307], ["O", 0.3063, 0.6427, 0.6784], ["O", 0.8894, 0.4393, 0.1643], ["O", 0.7939, 0.7678, 0.8293], ["Ca", 0.6454, 0.789, 0.5034], ["O", 0.5963, 0.1234, 0.2393], ["O", 0.6507, 0.2084, 0.7294], ["Y", 0.792, 0.2423, 0.8326], ["Ca", 0.1295, 0.7657, 0.8489], ["O", 0.0312, 0.6875, 0.5463], ["O", 0.1092, 0.9944, 0.1895], ["O", 0.0671, 0.7656, 0.27], ["Ca", 0.2169, 0.6473, 0.5021], ["Ca", 0.7249, 0.4823, 0.7312], ["O", 0.335, 0.2477, 0.426], ["Ca", 0.3659, 0.0747, 0.4957], ["O", 0.2309, 0.8907, 0.7558], ["O", 0.619, 0.4129, 0.1225], ["Ca", 0.0888, 0.3746, 0.1159], ["O", 0.9235, 0.1085, 0.7916], ["O", 0.0505, 0.2441, 0.2858], ["O", 0.4011, 0.0984, 0.0863], ["O", 0.1728, 0.4732, 0.4737], ["Y", 0.5911, 0.5071, 0.2735], ["Ca", 0.2614, 0.9564, 0.0487], ["O", 0.13, 0.5324, 0.1826], ["Y", 0.2843, 0.0603, 0.7689], ["O", 0.7007, 0.1749, 0.9897], ["O", 0.4308, 0.9858, 0.6508], ["Y", 0.9905, 0.8591, 0.1284], ["O", 0.2915, 0.6467, 0.3194], ["Ca", 0.442, 0.7411, 0.3473], ["Ca", 0.692, 0.0516, 0.3961], ["O", 0.8492, 0.173, 0.4303], ["Y", 0.366, 0.8139, 0.6531], ["Y", 0.6008, 0.0473, 0.6603], ["O", 0.5415, 0.6136, 0.4525], ["O", 0.7153, 0.9439, 0.554], ["Ca", 0.5393, 0.0481, 0.9455], ["O", 0.1463, 0.7992, 0.0272], ["Ca", 0.9516, 0.5936, 0.2511], ["Ca", 0.0019, 0.2038, 0.6431], ["O", 0.2789, 0.8346, 0.4979], ["Ca", 0.2338, 0.1825, 0.2823], ["O", 0.8515, 0.1899, 0.1799], ["Ca", 0.0098, 0.1206, 0.9633], ["O", 0.1894, 0.3857, 0.936], ["O", 0.3514, 0.8393, 0.1823], ["O", 0.1915, 0.1162, 0.6253], ["O", 0.4592, 0.8741, 0.9229], ["Y", 0.9698, 0.0811, 0.3064], ["O", 0.3822, 0.6138, 0.0329], ["O", 0.8657, 0.7249, 0.1247], ["Y", 0.4772, 0.9942, 0.2245], ["O", 0.3201, 0.0198, 0.3341], ["O", 0.7344, 0.4242, 0.9073], ["O", 0.5744, 0.8855, 0.3533], ["O", 0.6255, 0.6674, 0.9559], ["Y", 0.7155, 0.7969, 0.2318], ["O", 0.453, 0.4081, 0.3029], ["O", 0.5124, 0.5045, 0.7969], ["Ca", 0.0354, 0.4189, 0.8407], ["O", 0.9377, 0.2933, 0.9472], ["O", 0.6649, 0.9685, 0.8131], ["Ca", 0.9383, 0.8072, 0.4201], ["O", 0.5781, 0.6816, 0.2081], ["O", 0.6214, 0.4263, 0.5983], ["O", 0.4013, 0.3798, 0.6228], ["Y", 0.8723, 0.3262, 0.3173], ["O", 0.9128, 0.4714, 0.4064], ["Y", 0.4766, 0.5573, 0.6267], ["Y", 0.8506, 0.9453, 0.8369], ["O", 0.9992, 0.6121, 0.8418]]}, "run_times": ["r²SCAN and HSE06 on the channel's crystal in our DFT code (8 atoms): 8 s on 16 vCPUs (Intel Xeon).", "melt, quench and vibrations of the glass with PET-MAD, 6 runs (108 atoms): 1,524 to 2,472 s each on 4 vCPUs (AMD EPYC).", "r²SCAN relaxation of the glass in our DFT code, 6 runs (108 atoms): 68 to 1,044 s each on 16 vCPUs (AMD EPYC, Intel Xeon).", "levels of the glass in our DFT code, once with HSE06 and twice with dielectric-dependent PBE0, 6 runs (108 atoms): 237 to 652 s each on 16 vCPUs (AMD EPYC, Intel Xeon).", "melt and quench of the insulator on the channel with PET-MAD, 10 runs (279 atoms): 643 to 1,444 s each on 16 vCPUs (AMD EPYC, Intel Xeon).", "r²SCAN relaxation of the stack in our DFT code, 10 runs (375 atoms): 232 to 498 s each on 16 vCPUs (AMD EPYC, Intel Xeon)."]}